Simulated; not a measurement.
{"formula": "Mg3Ni6Si2", "space_group": "Im-3m", "property": "orbital make-up of the electronic states", "method": {"name": "r²SCAN, with Löwdin's projections of the states", "program": "our DFT code", "known_error": "In our tests on 61 crystals, our DFT code and VASP agreed within 0.05 eV on a centre and 1 point on a share nine times in ten, but another choice of orbitals often changes a share by 10 to 60% of itself, and typically moves a centre by 0.1 eV, or by 0.3 for an early metal's d and 0.7 for a metal's p."}, "notes": ["Our DFT code projects the states on free atoms' orbitals, made orthogonal by Löwdin's method, and our own script averages over energy, so counts and shares are approximate.", "A shell's centre is the mean energy of the middle 80% of its filled states, over all its element's atoms, and its marks are the means around their 10% and 90% points. Its count includes its share of the bonds, so a formally empty shell has one too.", "Energies are from the Fermi level, and states are counted down to −12 eV, or −17 for Si 3p. A shell may have gaps between its marks, so its centre is a mean and needn't be a level. Weight in a distant band can pull a mark far out, and the centre too.", "Densities of states are of both spins, and are converged to about 5%, except beside narrow peaks and in dips. Those at the Fermi level are averaged over about 0.1 eV, so beside a steep edge they take in its tail.", "The rest of the states lies in shells that aren't named, such as most elements' outer s, or in no orbital, as between the atoms. Most metals' empty p shells aren't projected on, so their neighbours' counts and shares take in part of that weight."], "structure": {"cell": {"a": 8.37}, "sites": [["Mg", "12e", 0.2936, 0, 0], ["Ni", "24h", 0, 0.3261, 0.3261], ["Si", "8c", 0.25, 0.25, 0.25]], "relaxed_in": "r²SCAN", "starting_structure": "a calculated one from the Alexandria database"}, "values": {"filled_shells": {"Ni 3d": {"electrons_per_atom": 9.0, "centre_eV": -2.04, "lower_mark_eV": -3.8, "upper_mark_eV": -0.8}, "Si 3p": {"electrons_per_atom": 3.4, "centre_eV": -4.43, "lower_mark_eV": -6.3, "upper_mark_eV": -1.5}}, "states_at_the_fermi_level_per_eV_per_atom": 0.46, "mean_states_per_eV_per_atom_in_ranges_from_the_fermi_level": {"−1.5 to 0 eV": 1.38, "−0.3 to 0 eV": 0.64, "0 to 0.3 eV": 0.34, "0 to 1.5 eV": 0.38}, "shares_at_the_fermi_level_percent": {"Ni 3d": 59, "Si 3p": 14, "the rest": 26}, "states_at_the_fermi_level_per_eV_per_atom_of_its_element": {"Ni 3d": 0.5, "Si 3p": 0.36}}, "ground_state": {"method": "r²SCAN", "program": "our DFT code", "energy_above_hull_meV_per_atom": 63, "magnetic_order": "none"}, "notes_on_the_results": {"notes": ["Within 1.5 eV of the Fermi level the density of states, per eV and atom and averaged over about 0.1 eV, is highest (2.70) at −1.05 eV. It stays above half of that from −1.78 to −0.78 eV, which reaches beyond those 1.5 eV. Within 1.5 eV of the Fermi level it is lowest (0.32) at +0.20 eV."]}, "run_times": {"this_property": ["Our DFT code, r²SCAN single point with density of states (22 atoms, 6×6×6 k-mesh, 11×11×11 k-mesh for the density of states): 36 s on 16 vCPUs (Intel Xeon)."]}}